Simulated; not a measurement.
{"series": "The coherent twin boundary on (1 1 1) in zinc-blende ZnTe, by normal strain", "what_changes": "the normal strain", "about": "These values are gathered from the members' own records, and the series may have further members that aren't given here. A pair of members is compared in the methods that have both. The methods disagree on it if two put it in opposite orders, each by more than any stated margin, and it's otherwise too close to tell if one is within that margin. Signs are counted likewise. A percentage is null where the mean size is within the margin. Agreement between methods doesn't show that they're right.", "quantities": [{"quantity": "the fault's energy, in mJ/m²", "methods_and_checks": [{"for": ["−3% of normal strain", "+3% of normal strain"], "about": "r²SCAN relaxed a member in our DFT code, with plane waves and PAW, and any other functional is a single point on that structure, scaled to its own volume but for HSE06 and TASK. The strain lies along the normal, with the plane's lattice held. Every functional's energy is at r²SCAN's constant normal stress, and counts the work done against that, which is most of the strain's effect, so their agreement on it says little. Against measured intrinsic, I2 and single Shockley faults in 20 semiconductors, the median error was 10% (6 mJ/m²) in r²SCAN, 11% in HSE06, 18% in PBEsol and 29% in LDA. r²SCAN missed by a factor of 1.7 to 4.6 in ZnO, where it was low, and in GaN, InN, BeO, ZnS and ZnSe, where it was high. Other stackings' energies weren't checked. The effect of strain or of carriers hasn't been checked against measurements."}, {"for": ["none"], "about": "r²SCAN relaxed a member in our DFT code, with plane waves and PAW, and any other functional is a single point on that structure, scaled to its own volume but for HSE06 and TASK. Against measured intrinsic, I2 and single Shockley faults in 20 semiconductors, the median error was 10% (6 mJ/m²) in r²SCAN, 11% in HSE06, 18% in PBEsol and 29% in LDA. r²SCAN missed by a factor of 1.7 to 4.6 in ZnO, where it was low, and in GaN, InN, BeO, ZnS and ZnSe, where it was high. Other stackings' energies weren't checked."}], "members": [{"member": "−3% of normal strain", "r2SCAN": 16.7, "HSE06": 12.9, "PBEsol": 15.5, "LDA": 16.6, "r2SCAN in VASP": 17.4}, {"member": "none", "r2SCAN": 11.0, "HSE06": 8.6, "PBEsol": 10.4, "LDA": 11.4}, {"member": "+3% of normal strain", "r2SCAN": 7.4, "HSE06": 6.0, "PBEsol": 7.4, "LDA": 8.2}], "agreement": {"margin": 2.0, "all methods": {"on_each_member's_sign": {"agree": 3, "disagree": 0}, "on_each_pair's_order": {"agree": 3, "disagree": 0}}, "HSE06 against r2SCAN": {"on_each_member's_sign": {"agree": 3, "disagree": 0}, "on_each_pair's_order": {"agree": 3, "disagree": 0}, "mean_difference": -2.53, "mean_absolute_difference_as_percent_of_the_mean_size": 21.7, "mean_absolute_difference_in_changes_between_members_as_percent_of_their_mean_size": 25.8}, "PBEsol against r2SCAN": {"on_each_member's_sign": {"agree": 3, "disagree": 0}, "on_each_pair's_order": {"agree": 3, "disagree": 0}, "mean_difference": -0.6, "mean_absolute_difference_as_percent_of_the_mean_size": 5.1, "mean_absolute_difference_in_changes_between_members_as_percent_of_their_mean_size": 12.9}, "LDA against r2SCAN": {"on_each_member's_sign": {"agree": 3, "disagree": 0}, "on_each_pair's_order": {"agree": 3, "disagree": 0}, "mean_difference": 0.367, "mean_absolute_difference_as_percent_of_the_mean_size": 3.7, "mean_absolute_difference_in_changes_between_members_as_percent_of_their_mean_size": 9.7}}}, {"quantity": "the narrowing of the gap in the repeated cell, in eV", "methods_and_checks": [{"for": ["−3% of normal strain", "+3% of normal strain"], "about": "Repeating the fault confines an edge that it doesn't bind, which lessens a narrowing or makes it negative. A lone fault has no such part. r²SCAN relaxed a member in our DFT code, with plane waves and PAW, and any other functional is a single point on that structure, scaled to its own volume but for HSE06 and TASK. Against 12 measured falls of an exciton's energy at stacking faults, HSE06's narrowing had a median error of 23% (0.03 eV). It was within 15% for six of seven faults in 4H-SiC and 78% too large for the (4,1) fault, and 31 to 52% too small in GaN, ZnO and GaAs. Other boundaries' levels weren't checked. Cells half as long again moved five narrowings by 0.02 eV (14%) on average, and more than doubled 3C-SiC's, which is polar. The effect of strain or of carriers hasn't been checked against measurements."}, {"for": ["none"], "about": "Repeating the fault confines an edge that it doesn't bind, which lessens a narrowing or makes it negative. A lone fault has no such part. r²SCAN relaxed a member in our DFT code, with plane waves and PAW, and any other functional is a single point on that structure, scaled to its own volume but for HSE06 and TASK. Against 12 measured falls of an exciton's energy at stacking faults, HSE06's narrowing had a median error of 23% (0.03 eV). It was within 15% for six of seven faults in 4H-SiC and 78% too large for the (4,1) fault, and 31 to 52% too small in GaN, ZnO and GaAs. Other boundaries' levels weren't checked. Cells half as long again moved five narrowings by 0.02 eV (14%) on average, and more than doubled 3C-SiC's, which is polar."}], "members": [{"member": "−3% of normal strain", "HSE06": -0.015, "r2SCAN": -0.015, "TASK": 0.038}, {"member": "none", "HSE06": -0.002, "r2SCAN": -0.001, "TASK": -0.002}, {"member": "+3% of normal strain", "HSE06": 0.001, "r2SCAN": 0.0, "TASK": -0.001}], "agreement": {"margin": 0.01, "all methods": {"on_each_member's_sign": {"agree": 0, "disagree": 1, "too_close_to_tell": 2}, "on_each_pair's_order": {"agree": 0, "disagree": 2, "too_close_to_tell": 1}}, "r2SCAN against HSE06": {"on_each_member's_sign": {"agree": 1, "disagree": 0, "too_close_to_tell": 2}, "on_each_pair's_order": {"agree": 2, "disagree": 0, "too_close_to_tell": 1}, "mean_difference": 0.0, "mean_absolute_difference_as_percent_of_the_mean_size": null, "mean_absolute_difference_in_changes_between_members_as_percent_of_their_mean_size": 12.5}, "TASK against HSE06": {"on_each_member's_sign": {"agree": 0, "disagree": 1, "too_close_to_tell": 2}, "on_each_pair's_order": {"agree": 0, "disagree": 2, "too_close_to_tell": 1}, "mean_difference": 0.017, "mean_absolute_difference_as_percent_of_the_mean_size": null, "mean_absolute_difference_in_changes_between_members_as_percent_of_their_mean_size": 343.8}}}]}